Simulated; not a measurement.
{"formula": "SrMg30MnO32", "space_group": "P4/mmm", "property": "Bader charges", "method": {"name": "r²SCAN+U (U = 1.7 eV on Mn), with Bader's analysis of the density", "program": "our DFT code", "known_error": "In our tests on over 100 crystals, our DFT code's and VASP's mean charges of an element differed by 0.01 e in the median, and by about 0.3 e at most, in perchlorates, where our DFT code's match a calculation with all the electrons."}, "notes": ["Sites are numbered by element in the order of the structure's list, and are given only where an element's atoms differ by 0.05 e or more.", "A Bader charge is not an oxidation state: in a salt it's usually smaller, and in an alloy it also counts how the atoms share the space.", "Our own script averages the atoms' charges, and gives any maximum of the density on a bond between two like atoms of a non-metal or metalloid to those atoms.", "The remaining notes are on the crystal's structure and ground state.", "In our tests on oxides of divalent Mn or Ni, the gap in r²SCAN with a U was mostly too narrow, by up to 1.8 eV.", "r²SCAN+U can choose the wrong magnetic order, or give one to a crystal that really has none."], "caution": "The crystal's structure or ground state is in some doubt; see the notes after the results.", "structure": {"cell": {"a": 8.512, "c": 8.513}, "sites": [["Sr", "1a", 0, 0, 0], ["Mg", "1b", 0, 0, 0.5], ["Mg", "1d", 0.5, 0.5, 0.5], ["Mg", "2e", 0, 0.5, 0.5], ["Mg", "2f", 0, 0.5, 0], ["Mg", "4j", 0.2541, 0.2541, 0], ["Mg", "4k", 0.2505, 0.2505, 0.5], ["Mg", "8s", 0.2551, 0, 0.2552], ["Mg", "8t", 0.2495, 0.5, 0.2516], ["Mn", "1c", 0.5, 0.5, 0], ["O", "2g", 0, 0, 0.2705], ["O", "2h", 0.5, 0.5, 0.2575], ["O", "4i", 0, 0.5, 0.2547], ["O", "4l", 0.2699, 0, 0], ["O", "4m", 0.2535, 0, 0.5], ["O", "4n", 0.2469, 0.5, 0], ["O", "4o", 0.2501, 0.5, 0.5], ["O", "8r", 0.25, 0.25, 0.2498]], "relaxed_in": "r²SCAN+U (U = 1.7 eV on Mn)", "starting_structure": "a calculated one from the Materials Project"}, "values": {"mean_charges_e": {"Sr": 1.46, "Mg": 1.74, "Mn": 1.46, "O": -1.73}, "charges_of_unlike_sites_e": {"O1": -1.69, "O2": -1.7, "O3": -1.74, "O4": -1.69, "O5": -1.74, "O6": -1.7, "O7": -1.74, "O8": -1.75}, "mean_basin_volumes_Å3": {"Sr": 13.1, "Mg": 4.5, "Mn": 9.1, "O": 14.3}}, "ground_state": {"method": "r²SCAN+U", "program": "our DFT code", "energy_above_hull_meV_per_atom": 47, "magnetic_order": "ferromagnetic", "kind_of_order_is_decided_in_this_method": false}, "notes_on_the_results": {"notes": ["The remaining notes are on the crystal's structure and ground state.", "The magnetic order is undecided, since the lowest states are too close to rank with confidence. The spins lie 8.5 Å or more apart and hardly couple, so they would be paramagnetic at all but the lowest temperatures.", "The gap depends on the order: in r²SCAN+U and on the same k-points, another state, with opposed spins and no net moment, has a gap that is 0.06 eV wider."]}, "run_times": {"this_property": ["Our DFT code, r²SCAN+U single point with Bader charges (64 atoms, 54 k-points, spin-polarised): 88 s on 16 vCPUs (Intel Xeon)."]}}